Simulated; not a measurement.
{"formula": "MnV3Se6", "space_group": "R3", "property": "relaxed structure and formation energy", "method": {"name": "r²SCAN", "program": "dft", "known_error": "On magnetic metals in our tests, it missed measured formation enthalpies by 0.08 eV per atom and volumes by 2% on average. Its competing phases and elements may have used any of our builds. Put on one zero, their energies agreed within 0.13 meV per atom in nine of ten, but about one magnetic run in fifty ended in another state."}, "notes": ["A learned potential took the relaxation's first steps, and DFT finished it. No distortion of lower symmetry was looked for, except any that an order of spins or orbitals brings, so the crystal may be unstable against one.", "The hull is built from a list of measured and predicted phases of these elements, in the same method. Most of those were relaxed by a learned potential and then loosely by DFT, which in a few left the potential's cell as it was.", "In our tests the cohesive energies of 22 transition metals missed by 0.4 eV per atom on average, and a compound carries its elements' errors in proportion.", "A label such as V1 counts that element's sites, in the structure's order.", "The formation energy is relative to antiferromagnetic δ-Mn (lower in r²SCAN than its usual form), bcc V and trigonal Se.", "Our list of phases has no other structure of this formula, so none was compared.", "r²SCAN can give a metal moments that are too large, or that the real one lacks, and can choose the wrong order."], "caution": "Some of these results are doubtful; see the notes after them.", "structure": {"cell": {"a": 6.455, "c": 16.941}, "sites": [["Mn", "3a", 0, 0, 0], ["V", "3a", 0, 0, 0.182], ["V", "3a", 0, 0, 0.5045], ["V", "3a", 0, 0, 0.6855], ["Se", "9b", 0.0131, 0.6701, 0.7654], ["Se", "9b", 0.02, 0.3431, 0.2643]], "relaxed_in": "r²SCAN", "before_relaxation": {"source": "a calculated one from the Alexandria database", "space_group": "R3", "cell": {"a": 6.445, "c": 17.018}, "sites": [["Mn", "3a", 0, 0, 0], ["V", "3a", 0, 0, 0.181], ["V", "3a", 0, 0, 0.5039], ["V", "3a", 0, 0, 0.6836], ["Se", "9b", 0.0119, 0.6698, 0.7636], ["Se", "9b", 0.0178, 0.3426, 0.2628]]}}, "values": {"formation_energy_eV_per_atom": -0.909, "energy_above_hull_meV_per_atom": 46, "cohesive_energy_eV_per_atom": 4.15, "band_gap_eV": 0.0, "states_at_fermi_level_per_eV_per_atom": 0.17, "unenhanced_sommerfeld_coefficient_mJ_per_K2_per_mol_of_atoms": 0.39, "density_g_per_cm3": 5.55, "volume_Å3_per_atom": 20.37, "magnetic_order": "ferromagnetic", "kind_of_order_is_decided_in_this_method": true, "net_moment_μB_per_formula_unit": 10.0, "dimensions_of_bonding": 3, "is_polar": true, "nearest_neighbours_Å": {"V–Se": 2.51, "Mn–Se": 2.54}, "neighbours": {"Mn": "6 Se (3 at 2.54 and 3 at 2.67 Å) and 1 V at 3.08 Å [MnSe₆ octahedron, angles 85 to 100°]", "V1": "6 Se (3 at 2.51 and 3 at 2.56 Å) and 1 Mn at 3.08 Å [VSe₆ octahedron, angles 86 to 93°]", "V2": "6 Se (3 at 2.52 and 3 at 2.59 Å) and 1 V at 3.07 Å [VSe₆ octahedron, angles 85 to 98°]", "V3": "6 Se (3 at 2.54 and 3 at 2.56 Å) and 1 V at 3.07 Å [VSe₆ octahedron, angles 88 to 95°]", "Se1": "3 V (1 at 2.51, 1 at 2.52 and 1 at 2.56 Å) and 1 Mn at 2.67 Å", "Se2": "1 Mn at 2.54 Å and 3 V (1 at 2.54, 1 at 2.56 and 1 at 2.59 Å)"}, "lowest_mixture_of_other_formulas": [{"formula": "V5Se8", "space_group": "C2/m", "share_of_atoms": 0.78, "formation_energy_eV_per_atom": -0.98, "structure_is_from": "the Materials Project"}, {"formula": "MnSe", "space_group": "F-43m", "share_of_atoms": 0.16, "formation_energy_eV_per_atom": -0.94, "structure_is_from": "the Materials Project"}, {"formula": "MnSe2", "space_group": "P-3m1", "share_of_atoms": 0.06, "formation_energy_eV_per_atom": -0.675, "structure_is_by_analogy": true}], "energy_above_that_mixture_meV_per_atom": 46}, "notes_on_the_results": {"notes": ["The states at the Fermi level are averaged over about 0.1 eV. Its bands overlap so little that this average may be what gives it most of them, so they and the Sommerfeld coefficient are only rough.", "Through its 6 Se, Mn shares a face with 1 V, edges with 3 V, and corners with 9 V. Through its 6 Se, V1 shares a face with 1 Mn, edges with 3 V, and corners with 3 Mn and 6 V (V–Se–V 132 to 135°). Through its 6 Se, V2 shares a face with 1 V, edges with 3 V, and corners with 6 Mn and 3 V (V–Se–V 126°). Through its 6 Se, V3 shares a face with 1 V, edges with 3 Mn, and corners with 9 V (V–Se–V 126 to 135°).", "The MnSe in the mixture lies 40 meV per atom below its usual form, which is in space group Fm-3m (COD 1541251).", "The MnSe₂ in the mixture lies 46 meV per atom below a measured form, which is in space group Pa-3 (COD 1010097).", "The Mn and V ions lie on a symmetry axis and, by a rough count from the net moment, may have their d level partly filled, and no run started from a Jahn–Teller distortion that alternates from ion to ion. So r²SCAN could have missed a gap that needs such a distortion, or an order of the orbitals or charges.", "It has no gap, as the valence and conduction bands overlap, by at least 0.03 eV.", "Its bands, in r²SCAN, touch or overlap only slightly, and that functional can close a real gap."]}, "run_times": {"relaxation_and_ground_state": ["The learned potential PET-OMat, first guess at the structure, which DFT may not use (10 atoms): 9 s on 4 vCPUs (Intel Xeon).", "r²SCAN single point (10 atoms, 4×4×4 k-mesh, spin-polarised): 17 s on 4 vCPUs (AMD EPYC).", "r²SCAN single point, 35 runs (spin-polarised): from 9 s (10 atoms, 6×6×6 k-mesh, light settings) to 93 s (20 atoms, 224 k-points) on 16 vCPUs (AMD EPYC), summing to 16 min.", "r²SCAN relaxation, 4 runs (spin-polarised): from 23 s (10 atoms, 6×6×6 k-mesh, 6 steps) to 1.9 min (20 atoms, 96 k-points, 7 steps) on 16 vCPUs (AMD EPYC), summing to 4.5 min.", "r²SCAN single point with band energies, 3 runs (10 atoms, 448 k-points, spin-polarised): from 24 s (bands at 43 k-points) to 35 s (bands at 172 k-points) on 16 vCPUs (AMD EPYC), summing to 83 s.", "Together these used 5.8 vCPU-hours."]}}